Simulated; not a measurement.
{"series": "Ions by the loss of Et from SiH₄₋ₙEtₙ, in the gas", "what_changes": "the number of H ligands that Et replaces, n", "about": "These values are gathered from the members' own records, and the series may have further members that aren't given here. A pair of members is compared in the methods that have both. The methods disagree on it if two put it in opposite orders, each by more than any stated margin, and it's otherwise too close to tell if one is within that margin. Signs are counted likewise. A percentage is null where the mean size is within the margin. Agreement between methods doesn't show that they're right.", "quantities": [{"quantity": "the threshold at 0 K of dissociative attachment, with the electron on what is lost, in eV", "methods_and_checks": ["A threshold is the least energy that an electron has to bring for the parts at rest, with no barrier or resonance calculated, and a negative one means that the step gives out energy. Single points in PySCF, in a triple-zeta basis with diffuse functions (quadruple zeta for CCSD(T)), on ωB97X-D3(BJ) structures, with a shared spin–orbit shift and, unless the value is vertical, zero-point energy. A member may never have been made. Each ion has the lowest form that any start reached. Other isomers weren't searched for, and may lie lower. Thresholds of attachment aren't checked against measurements."], "members": [{"member": "e⁻ + SiH3Et → SiH3 + C2H5⁻", "ωB97M-V": 3.87, "PBE0-D3(BJ)": 3.81, "r²SCAN-D4": 3.67, "B2GP-PLYP-D3(BJ)": 3.85, "CCSD(T)": 3.79}, {"member": "e⁻ + SiH2Et2 → SiH2Et + C2H5⁻", "ωB97M-V": 3.93, "PBE0-D3(BJ)": 3.86, "r²SCAN-D4": 3.73, "B2GP-PLYP-D3(BJ)": 3.9, "CCSD(T)": 3.87}, {"member": "e⁻ + SiHEt3 → SiHEt2 + C2H5⁻", "ωB97M-V": 4.02, "PBE0-D3(BJ)": 3.92, "r²SCAN-D4": 3.79, "B2GP-PLYP-D3(BJ)": 3.97, "CCSD(T)": 3.94}, {"member": "e⁻ + SiEt4 → SiEt3 + C2H5⁻", "ωB97M-V": 4.09, "PBE0-D3(BJ)": 3.97, "r²SCAN-D4": 3.84, "B2GP-PLYP-D3(BJ)": 4.02, "CCSD(T)": 4.01}], "agreement": {"margin": 0.05, "all methods": {"on_each_member's_sign": {"agree": 4, "disagree": 0}, "on_each_pair's_order": {"agree": 4, "disagree": 0, "too_close_to_tell": 2}}, "PBE0-D3(BJ) against ωB97M-V": {"on_each_member's_sign": {"agree": 4, "disagree": 0}, "on_each_pair's_order": {"agree": 4, "disagree": 0, "too_close_to_tell": 2}, "mean_difference": -0.0875, "mean_absolute_difference_as_percent_of_the_mean_size": 2.2, "mean_absolute_difference_in_changes_between_members_as_percent_of_their_mean_size": 28.0}, "r²SCAN-D4 against ωB97M-V": {"on_each_member's_sign": {"agree": 4, "disagree": 0}, "on_each_pair's_order": {"agree": 5, "disagree": 0, "too_close_to_tell": 1}, "mean_difference": -0.22, "mean_absolute_difference_as_percent_of_the_mean_size": 5.5, "mean_absolute_difference_in_changes_between_members_as_percent_of_their_mean_size": 24.0}, "B2GP-PLYP-D3(BJ) against ωB97M-V": {"on_each_member's_sign": {"agree": 4, "disagree": 0}, "on_each_pair's_order": {"agree": 4, "disagree": 0, "too_close_to_tell": 2}, "mean_difference": -0.0425, "mean_absolute_difference_as_percent_of_the_mean_size": 1.1, "mean_absolute_difference_in_changes_between_members_as_percent_of_their_mean_size": 22.7}, "CCSD(T) against ωB97M-V": {"on_each_member's_sign": {"agree": 4, "disagree": 0}, "on_each_pair's_order": {"agree": 6, "disagree": 0}, "mean_difference": -0.075, "mean_absolute_difference_as_percent_of_the_mean_size": 1.9, "mean_absolute_difference_in_changes_between_members_as_percent_of_their_mean_size": 8.0}}}, {"quantity": "the threshold at 0 K of dissociative ionisation, in eV", "methods_and_checks": ["A threshold is the least energy that an electron has to bring for the parts at rest, with no barrier or resonance calculated, and a negative one means that the step gives out energy. Single points in PySCF, in a triple-zeta basis with diffuse functions (quadruple zeta for CCSD(T)), on ωB97X-D3(BJ) structures, with a shared spin–orbit shift and, unless the value is vertical, zero-point energy. A member may never have been made. Each ion has the lowest form that any start reached. Other isomers weren't searched for, and may lie lower. The check that follows covers only the members that are marked as within it. On 16 measured thresholds of dissociative ionisation (of halomethanes, three hydrides and three carbonyls), ωB97M-V is off by a mean of 0.25 eV (2.1%), which passes the limit of 3% that was set beforehand, as do its trends."], "members": [{"member": "e⁻ + SiH3Et → SiH3⁺ + C2H5 + 2 e⁻", "ωB97M-V": 11.6, "PBE0-D3(BJ)": 11.65, "r²SCAN-D4": 11.58, "B2GP-PLYP-D3(BJ)": 11.53, "CCSD(T)": 11.66}, {"member": "e⁻ + SiH2Et2 → SiH2Et⁺ + C2H5 + 2 e⁻", "ωB97M-V": 10.62, "PBE0-D3(BJ)": 10.57, "r²SCAN-D4": 10.46, "B2GP-PLYP-D3(BJ)": 10.61, "CCSD(T)": 10.73}, {"member": "e⁻ + SiHEt3 → SiHEt2⁺ + C2H5 + 2 e⁻", "ωB97M-V": 10.12, "PBE0-D3(BJ)": 10.05, "r²SCAN-D4": 9.94, "B2GP-PLYP-D3(BJ)": 10.13, "CCSD(T)": 10.26}, {"member": "e⁻ + SiEt4 → SiEt3⁺ + C2H5 + 2 e⁻", "ωB97M-V": 9.69, "PBE0-D3(BJ)": 9.59, "r²SCAN-D4": 9.47, "B2GP-PLYP-D3(BJ)": 9.64, "CCSD(T)": 9.83}], "agreement": {"margin": 0.05, "all methods": {"on_each_member's_sign": {"agree": 4, "disagree": 0}, "on_each_pair's_order": {"agree": 6, "disagree": 0}}, "PBE0-D3(BJ) against ωB97M-V": {"on_each_member's_sign": {"agree": 4, "disagree": 0}, "on_each_pair's_order": {"agree": 6, "disagree": 0}, "mean_difference": -0.0425, "mean_absolute_difference_as_percent_of_the_mean_size": 0.6, "mean_absolute_difference_in_changes_between_members_as_percent_of_their_mean_size": 7.5}, "r²SCAN-D4 against ωB97M-V": {"on_each_member's_sign": {"agree": 4, "disagree": 0}, "on_each_pair's_order": {"agree": 6, "disagree": 0}, "mean_difference": -0.145, "mean_absolute_difference_as_percent_of_the_mean_size": 1.4, "mean_absolute_difference_in_changes_between_members_as_percent_of_their_mean_size": 10.0}, "B2GP-PLYP-D3(BJ) against ωB97M-V": {"on_each_member's_sign": {"agree": 4, "disagree": 0}, "on_each_pair's_order": {"agree": 6, "disagree": 0}, "mean_difference": -0.03, "mean_absolute_difference_as_percent_of_the_mean_size": 0.3, "mean_absolute_difference_in_changes_between_members_as_percent_of_their_mean_size": 4.5}, "CCSD(T) against ωB97M-V": {"on_each_member's_sign": {"agree": 4, "disagree": 0}, "on_each_pair's_order": {"agree": 6, "disagree": 0}, "mean_difference": 0.113, "mean_absolute_difference_as_percent_of_the_mean_size": 1.1, "mean_absolute_difference_in_changes_between_members_as_percent_of_their_mean_size": 4.3}}}, {"quantity": "the threshold at 0 K of dissociative attachment, with the electron on what remains, in eV", "methods_and_checks": ["A threshold is the least energy that an electron has to bring for the parts at rest, with no barrier or resonance calculated, and a negative one means that the step gives out energy. Single points in PySCF, in a triple-zeta basis with diffuse functions (quadruple zeta for CCSD(T)), on ωB97X-D3(BJ) structures, with a shared spin–orbit shift and, unless the value is vertical, zero-point energy. A member may never have been made. Each ion has the lowest form that any start reached. Other isomers weren't searched for, and may lie lower. Thresholds of attachment aren't checked against measurements."], "members": [{"member": "e⁻ + SiH3Et → SiH3⁻ + C2H5", "ωB97M-V": 2.18, "PBE0-D3(BJ)": 2.11, "r²SCAN-D4": 1.96, "B2GP-PLYP-D3(BJ)": 2.27, "CCSD(T)": 2.19}, {"member": "e⁻ + SiH2Et2 → SiH2Et⁻ + C2H5", "ωB97M-V": 2.42, "PBE0-D3(BJ)": 2.37, "r²SCAN-D4": 2.22, "B2GP-PLYP-D3(BJ)": 2.48, "CCSD(T)": 2.42}, {"member": "e⁻ + SiHEt3 → SiHEt2⁻ + C2H5", "ωB97M-V": 2.66, "PBE0-D3(BJ)": 2.62, "r²SCAN-D4": 2.46, "B2GP-PLYP-D3(BJ)": 2.69, "CCSD(T)": 2.63}, {"member": "e⁻ + SiEt4 → SiEt3⁻ + C2H5", "ωB97M-V": 2.78, "PBE0-D3(BJ)": 2.73, "r²SCAN-D4": 2.56, "B2GP-PLYP-D3(BJ)": 2.78, "CCSD(T)": 2.73}], "agreement": {"margin": 0.05, "all methods": {"on_each_member's_sign": {"agree": 4, "disagree": 0}, "on_each_pair's_order": {"agree": 6, "disagree": 0}}, "PBE0-D3(BJ) against ωB97M-V": {"on_each_member's_sign": {"agree": 4, "disagree": 0}, "on_each_pair's_order": {"agree": 6, "disagree": 0}, "mean_difference": -0.0525, "mean_absolute_difference_as_percent_of_the_mean_size": 2.1, "mean_absolute_difference_in_changes_between_members_as_percent_of_their_mean_size": 4.4}, "r²SCAN-D4 against ωB97M-V": {"on_each_member's_sign": {"agree": 4, "disagree": 0}, "on_each_pair's_order": {"agree": 6, "disagree": 0}, "mean_difference": -0.21, "mean_absolute_difference_as_percent_of_the_mean_size": 8.4, "mean_absolute_difference_in_changes_between_members_as_percent_of_their_mean_size": 3.9}, "B2GP-PLYP-D3(BJ) against ωB97M-V": {"on_each_member's_sign": {"agree": 4, "disagree": 0}, "on_each_pair's_order": {"agree": 6, "disagree": 0}, "mean_difference": 0.045, "mean_absolute_difference_as_percent_of_the_mean_size": 1.8, "mean_absolute_difference_in_changes_between_members_as_percent_of_their_mean_size": 14.7}, "CCSD(T) against ωB97M-V": {"on_each_member's_sign": {"agree": 4, "disagree": 0}, "on_each_pair's_order": {"agree": 6, "disagree": 0}, "mean_difference": -0.0175, "mean_absolute_difference_as_percent_of_the_mean_size": 0.9, "mean_absolute_difference_in_changes_between_members_as_percent_of_their_mean_size": 10.3}}}]}